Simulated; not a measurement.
{"series": "desorption of a radical, as the reaction changes (crystal: GaAs; face: (110); cover of the other sites: none; other atom's group: CH₃; at a surface As atom)", "what_changes": "the reaction", "about": "These values are gathered from the members' own records, and the series may have further members that aren't given here. A pair of members is compared in the methods that have both. The methods disagree on it if two put it in opposite orders, each by more than any stated margin, and it's otherwise too close to tell if one is within that margin. Signs are counted likewise. A percentage is null where the mean size is within the margin. Agreement between methods doesn't show that they're right.", "quantities": [{"quantity": "the desorption energy, in eV", "methods_and_checks": ["Plane-wave PAW DFT on slabs in the DFT code, with no zero-point terms. A learned potential proposed the structures, r²SCAN+rVV10 converged them, and any other method is a single point on those. Too few measurements were found to check this sort of step. Against the measured barrier to methyl's desorption from GaAs(001), whose face and coverage needn't be ours, r²SCAN+rVV10 was 0.37 eV too low (19% of its size). On the same structures the error was 0.26 eV (13%) in HSE06-D3(BJ), 0.36 eV (18%) in rev-vdW-DF2, 0.74 eV (38%) in RPBE. RPBE has no dispersion term, so can put a state that dispersion binds, as it does a large adsorbed molecule, far too high. The methods' agreement is therefore also counted without it."], "members": [{"member": "Al(CH₃)₂* → AlCH₃* + CH₃(g)", "r²SCAN+rVV10": 2.96, "HSE06-D3(BJ)": 3.13, "rev-vdW-DF2": 2.98}, {"member": "Ga(CH₃)₂* → GaCH₃* + CH₃(g)", "note": "Its own record lists a doubt.", "r²SCAN+rVV10": 2.65, "HSE06-D3(BJ)": 2.89, "rev-vdW-DF2": 2.6, "RPBE": 1.99}, {"member": "In(CH₃)₂* → InCH₃* + CH₃(g)", "r²SCAN+rVV10": 2.1, "HSE06-D3(BJ)": 2.34, "rev-vdW-DF2": 2.12, "RPBE": 1.54}]}]}